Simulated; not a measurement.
{"formula": "Na3TiV3O8", "space_group": "C2/m", "property": "band gap", "method": {"name": "HSE06, without phonons or spin–orbit coupling", "program": "dft", "known_error": "In our tests on seven magnetic oxides of Ti or V, HSE06's gap was 0.9 to 2.2 eV wider than the measured one."}, "notes": ["The least direct gap is taken within one spin.", "HSE06 can hold up moments and open a false gap in a compound that is really a metal, as many with one d electron or a mixed valence are.", "Coordinates of k are in the reciprocal axes of the conventional cell.", "The remaining notes are on the crystal's structure and ground state.", "r²SCAN+U can choose the wrong magnetic order, or give one to a crystal that really has none.", "With a U, an order of the d orbitals can distort a crystal far more than it really does."], "caution": "The crystal's structure or ground state is in some doubt; see the notes after the results.", "values": {"band_gap_eV": 2.34, "gap_type": "indirect", "valence_top_at": "zone-boundary point k = (1, 0, 0)", "conduction_bottom_at": "Γ", "least_direct_gap_eV": 2.75, "least_direct_gap_at": "zone-boundary point k = (1, 0, 0)", "sizes_of_the_largest_moments_within_atomic_spheres_μB": {"V": 1.53}}, "structure": {"cell": {"a": 10.433, "b": 5.92, "c": 6.42, "beta": 122.22}, "sites": [["Na", "2a", 0, 0, 0], ["Na", "4e", 0.25, 0.25, 0], ["Ti", "2c", 0, 0, 0.5], ["V", "2d", 0, 0.5, 0.5], ["V", "4f", 0.25, 0.25, 0.5], ["O", "4i", 0.2252, 0, 0.6911], ["O", "4i", 0.2624, 0, 0.2993], ["O", "8j", 0.0137, 0.2443, 0.3066]], "relaxed_in": "r²SCAN+U (U = 1.4 eV on Ti and 1 eV on V)", "starting_structure": "a guess, made by putting other elements into another crystal's structure, and relaxing or resizing it with learned potentials"}, "ground_state": {"method": "r²SCAN+U", "program": "dft", "energy_above_hull_meV_per_atom": 6, "band_gap_eV": 0.97, "magnetic_order": "ferrimagnetic", "kind_of_order_is_decided_in_this_method": false}, "notes_on_the_results": {"notes": ["Both edges belong to the majority spin.", "The remaining notes are on the crystal's structure and ground state.", "The crystal's relaxation began in space group R-3m with 15 atoms in the primitive cell, and didn't keep that symmetry.", "The magnetic order is undecided, since the lowest states are too close to rank with confidence.", "The gap depends on the order: in r²SCAN+U and on the same k-points, another state, with opposed spins and no net moment, has a gap that is 0.07 eV wider.", "Against the structure on which the magnetic orders were first compared, the lowest one's relaxation strains the crystal by up to 1.1% and shifts atoms by up to 0.05 Å."]}, "run_times": {"this_property": ["HSE06 single point with band energies (15 atoms, 48 k-points, bands at 4 k-points, spin-polarised): 48 s on 16 vCPUs (Intel Xeon)."]}}